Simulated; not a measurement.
{"material": "amorphous Hf₇₀Al₂₁Ti₉ oxide", "nominal_atomic_percent": {"Al": 7.25, "Hf": 24.18, "O": 65.46, "Ti": 3.11}, "how_its_cells_were_made": "The learned potential PET-MAD-S 1.6 cooled 6 melts of about 100 atoms (starting temperature 4200 to 4400 K) at 92 to 98 K/ps, with its pressure corrected to DFT's, to 45% of their starting temperature, and then to 300 K in a few ps. VASP, in r²SCAN+rVV10 without spin, then relaxed each glass's atoms and volume at 0 K. Springs kept the hot anions from pairing. So fast a quench leaves more disorder than a real glass has, and the composition may really crystallise or unmix.", "cell": "Number 6 of 6. One cell's values scatter about the glass's.", "atoms_in_the_cell": {"Al": 8, "Hf": 24, "O": 66, "Ti": 3}, "structure": {"method": "A learned potential's quench, last relaxed in r²SCAN+rVV10 by our DFT code.", "cubic_cell_side_angstrom": 10.638, "positions_angstrom": {"Al": [[5.78, 10.04, 9.61], [0.57, 10.57, 3.16], [9.56, 2.85, 8.8], [2.01, 6.47, 0.71], [6.11, 7.12, 10.17], [4.79, 0.15, 4.54], [10.48, 5.7, 2.94], [2.52, 3.85, 2.64]], "Hf": [[6.78, 2.71, 0.02], [4.89, 3.13, 4.79], [7.84, 4.73, 3.59], [4.93, 6.23, 4.8], [1.59, 3.4, 9.98], [9.22, 5.6, 0.27], [1.68, 5.41, 5.24], [3.48, 0.9, 1.39], [5.55, 8.96, 2.26], [8.79, 0.12, 0.37], [4.09, 8.63, 7.32], [8.55, 8.22, 8.61], [2.04, 0.62, 5.58], [7.1, 3.07, 7.1], [7.67, 0.78, 3.39], [10.39, 2.66, 2.75], [2.47, 8.15, 3.7], [4.24, 1.67, 8.42], [1.42, 7.1, 8.38], [9.7, 5.6, 6.77], [7.33, 8.23, 5.48], [1.07, 0.12, 8.53], [4.38, 4.99, 8.3], [5.17, 5.07, 1.33]], "O": [[6.93, 6.5, 4.4], [5.35, 2.12, 6.7], [3.62, 1.6, 4.95], [2.1, 9.01, 7.89], [0.15, 8.9, 2.59], [5.47, 7.65, 6.18], [9.56, 8.7, 0.51], [1.34, 3.02, 1.33], [7.27, 1.33, 1.4], [3.77, 9.8, 5.65], [0.97, 4.24, 3.53], [8.87, 8.45, 4.24], [8.67, 1.95, 10.05], [8.75, 6.55, 2.32], [1.45, 9.7, 4.47], [4.96, 3.25, 0.61], [3.12, 5.24, 1.62], [3.39, 6.71, 7.9], [3.2, 3.49, 8.57], [3.04, 6.96, 5.32], [0.23, 0.0, 10.42], [5.68, 4.62, 3.29], [5.0, 5.79, 10.03], [1.49, 7.99, 10.18], [7.55, 9.75, 9.8], [6.28, 9.68, 4.24], [0.3, 0.52, 6.66], [8.5, 2.66, 3.54], [7.28, 4.58, 0.86], [8.24, 7.04, 6.93], [9.47, 5.35, 4.68], [7.8, 6.8, 9.95], [5.89, 1.24, 9.56], [2.41, 7.93, 1.7], [9.98, 9.57, 8.22], [4.08, 10.24, 2.98], [7.61, 9.58, 2.06], [4.94, 10.04, 0.62], [10.05, 6.63, 8.83], [4.59, 10.31, 8.28], [0.74, 4.38, 6.63], [8.77, 0.34, 5.0], [10.2, 4.1, 10.01], [0.86, 1.5, 4.03], [5.94, 1.52, 4.04], [1.76, 10.63, 1.79], [8.74, 4.15, 7.83], [3.6, 2.46, 2.6], [8.53, 1.69, 7.51], [4.84, 4.77, 6.33], [1.03, 6.72, 3.79], [1.99, 5.47, 9.79], [5.61, 8.27, 8.99], [5.88, 7.22, 1.26], [7.03, 3.81, 5.3], [9.48, 4.37, 2.12], [2.87, 1.43, 10.13], [4.47, 7.6, 3.37], [7.71, 9.5, 7.06], [0.65, 6.87, 6.52], [0.35, 6.15, 1.23], [3.33, 4.48, 4.31], [0.53, 2.16, 8.78], [2.59, 1.03, 7.47], [9.74, 0.68, 2.28], [6.1, 3.76, 8.71]], "Ti": [[9.0, 8.33, 2.48], [9.1, 0.13, 6.73], [0.8, 9.12, 0.8]]}}, "density": {"method": "The volume that VASP's r²SCAN+rVV10 gave after the learned potential's quench.", "known_error": "It was 4% from the measured density (root mean square) in 45 oxide glasses and dense films.", "g_per_cm3": 7.86}, "thermal_conductivity": {"method": "Calculated by the harmonic theory of Allen and Feldman, in r²SCAN+rVV10 without spin, by our plane-wave PAW DFT code. That relaxed the cell's atoms again at its volume, to 0.003 eV/Å, and found its force constants by perturbation theory, at 500 eV and Γ. They were interpolated to 4×4×4 wavevectors, with the long-ranged forces of the Born charges. A mode's diffusivity sums its couplings to the others by the heat flux, and we gave that sum's delta function a Gaussian's standard deviation of 1.2 meV, which is four spacings of the lower half of the modes. The modes have Bose–Einstein statistics, and the structure is frozen at every temperature. Anharmonicity, the long free paths of sound waves, any electrons' heat and a film's interfaces are left out.", "known_error": "It usually reads low, and it failed its check on films. For about 55 bulk oxide glasses at room temperature, it gave a median 0.8 of the measured value, and 0.65 to 1.1 for eight in ten. About a quarter of those were measured as diffusivities, which we multiplied by our own heat capacities. For 19 oxide and nitride films the median was 0.8 too, but that range was 0.5 to 1.6, and it predicted the changes between one laboratory's films no better than assuming none. In–Zn and In–Ga–Zn oxides read 0.45 to 0.75, and no oxide of Hf or Zr could be checked. Other temperatures are nearly unchecked, and the cold values can be much lower still, as Si₃N₄'s was at 100 K.", "at_300_k_w_per_m_k": 0.874, "along_x_y_and_z_at_300_k_w_per_m_k": [0.887, 0.872, 0.862], "by_temperature_w_per_m_k": {"100 K": 0.409, "150 K": 0.574, "200 K": 0.703, "250 K": 0.801, "300 K": 0.874, "400 K": 0.966, "500 K": 1.02, "600 K": 1.05}}, "dielectric_response": {"method": "Perturbation theory in r²SCAN+rVV10 by our DFT code, on a shifted 2×2×2 mesh, with the ions' part from the harmonic modes at Γ. One soft mode can dominate that part in a cell.", "known_error": "These weren't themselves checked against measurements. In 356 oxide cells both constants were a median 2% above those of a method in VASP, whose static constant erred by about 25% against measured oxides. That one was 1.6 to 1.8 times too high for five of nine films with much La or Zr, and only 0.4 to 0.6 of the four highest measured constants, those of Nb₂O₅, SrTa₂O₆, LaLuO₃ and a bismuth borate.", "electronic_dielectric_constant": 4.17, "static_dielectric_constant": 19.7, "mean_born_charges_e": {"Al": 2.97, "Hf": 5.03, "O": -2.39, "Ti": 4.48}}, "run_times": ["r²SCAN+rVV10 relaxation, perturbation theory with a field and Allen–Feldman sums in our DFT code (101 atoms): 730 s on 16 vCPUs (AMD EPYC)."]}